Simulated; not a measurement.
{"formula": "Ti4Fe3Rh", "space_group": "P4/mmm", "property": "magnetic moments under pressure", "method": {"name": "r²SCAN, from cells of slightly less and more volume with the shape and atoms relaxed, at 0 K", "program": "dft", "known_error": "In our tests of r²SCAN on three strongly magnetic metals, the net moment's fall with pressure was within 12% of the measured one in two of them, but three times too small in YFe₂, and in 29 crystals whose d ln m/d ln V was 1 or more, another meta-GGA found no magnetic order in half, and typically differed by a factor of two in the rest."}, "notes": ["The remaining notes are on the crystal's structure and ground state.", "r²SCAN puts the magnetic metals Cr, Fe and Co too low in energy beside many of their compounds, so one that has been made can seem unstable, most of all where that element is among its competing phases.", "r²SCAN can give a metal moments that are too large, or that the real one lacks, and can choose the wrong order."], "values": {"log_moment_slope_with_log_volume": 5.85, "hydrostatic_bulk_modulus_GPa": 130}, "structure": {"cell": {"a": 2.997, "c": 12.073}, "sites": [["Ti", "2g", 0, 0, 0.1216], ["Ti", "2g", 0, 0, 0.3645], ["Fe", "1c", 0.5, 0.5, 0], ["Fe", "2h", 0.5, 0.5, 0.249], ["Rh", "1d", 0.5, 0.5, 0.5]], "relaxed_in": "r²SCAN", "starting_structure": "a calculated one from the Alexandria database"}, "ground_state": {"method": "r²SCAN", "program": "dft", "energy_above_hull_meV_per_atom": 4, "magnetic_order": "ferrimagnetic"}, "notes_on_the_results": {"notes": ["With 2% less and more volume (steps of 0.02 in ln V), and the shape and atoms relaxed, in the same magnetic order, the pressure changes by +2.95 and −2.25 GPa, which is a bulk modulus of 130 GPa. Each 1% of volume changes a by 0.30% and c by 0.39%.", "The integral of the spin density's size, which is 1.02 μB per atom, changes by −10.51% when squeezed and by +12.90% when stretched, so d ln m/d ln V is 5.85. The net moment changes by −0.088 and +0.226 μB per formula unit."]}, "run_times": {"this_property": ["r²SCAN relaxation in a fixed cell, 5 runs (8 atoms, 864 k-points, spin-polarised): from 24 s (3 steps) to 33 s (4 steps) on 16 vCPUs (AMD EPYC), summing to 2.4 min."]}}